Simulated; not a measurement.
{"formula": "Mg3Mn4S8", "space_group": "C2/m", "property": "magnetic ground state among collinear orders", "method": {"name": "r²SCAN", "program": "dft", "known_error": "On metals of V to Ni other than oxides and halides in our tests, it told rightly whether a magnet has a net moment or is an antiferromagnet in 82 of 96, made strong magnets' net moments 14% too large on average, and gave moments to 13 of 22 that have no magnetic order. Its competing phases and elements may have used any of our builds. Put on one zero, their energies agreed within 0.13 meV per atom in nine of ten, but about one magnetic run in fifty ended in another state."}, "notes": ["The moments are spins alone, and a site's is that within a sphere whose radius is about 0.4 of its atom's shortest bond.", "A label such as Mn1 counts that element's sites, in the structure's order.", "The polarisation is averaged over about 0.1 eV.", "Without a U, r²SCAN can turn an insulating sulfide or selenide with moments into a metal, as r²SCAN did GaV₄S₈ in our tests, though most such metals had no gap in HSE06 either.", "r²SCAN can give a metal moments that are too large, or that the real one lacks, and can choose the wrong order."], "caution": "Some of these results are doubtful; see the notes after them.", "structure": {"cell": {"a": 10.265, "b": 10.258, "c": 7.263, "beta": 134.92}, "sites": [["Mg", "2a", 0, 0, 0], ["Mg", "4e", 0.25, 0.25, 0], ["Mn", "2b", 0, 0.5, 0], ["Mn", "2d", 0, 0.5, 0.5], ["Mn", "4f", 0.25, 0.25, 0.5], ["S", "4g", 0, 0.2501, 0], ["S", "4h", 0, 0.2603, 0.5], ["S", "4i", 0.2609, 0, 0.4998], ["S", "4i", 0.2678, 0, 0.0342]], "relaxed_in": "r²SCAN", "starting_structure": "a calculated one from the Alexandria database"}, "values": {"magnetic_order": "ferrimagnetic", "kind_of_order_is_decided_in_this_method": false, "net_moment_μB_per_formula_unit": 8.0, "magnetisation_T": 0.34, "site_moments_μB": {"Mn1": -4.33, "Mn2": 3.49, "Mn3": 4.29, "S3": -0.04, "S4": -0.08}, "spin_polarisation_at_fermi_level_percent": 100, "whole_band_gap_of_the_insulating_spin_eV": 1.03, "list_of_orders": [{"order": "the ground state's order (spins opposed in none of the Mn2–Mn3 pairs at 3.63 Å, all of the Mn1–Mn2 pairs at 3.63 Å and none of the Mn3–Mn3 pairs at 5.14 Å)", "energy_meV_per_magnetic_atom": -9.9}, {"order": "spins opposed in none of the Mn2–Mn3 pairs at 3.63 Å, half of the Mn1–Mn2 pairs at 3.63 Å and 1/3 of the Mn3–Mn3 pairs at 5.14 Å", "energy_meV_per_magnetic_atom": -4.7}, {"order": "spins opposed in all of the Mn2–Mn3 pairs at 3.63 Å, none of the Mn1–Mn2 pairs at 3.63 Å and none of the Mn3–Mn3 pairs at 5.14 Å", "energy_meV_per_magnetic_atom": -2.7}, {"order": "parallel spins", "energy_meV_per_magnetic_atom": 0}, {"order": "spins opposed in half of the Mn2–Mn3 pairs at 3.63 Å, none of the Mn1–Mn2 pairs at 3.63 Å and all of the Mn3–Mn3 pairs at 5.14 Å", "energy_meV_per_magnetic_atom": 11.6}]}, "ground_state": {"method": "r²SCAN", "program": "dft", "energy_above_hull_meV_per_atom": 34}, "notes_on_the_results": {"notes": ["By their coarse meshes of k-points, the list's energies can be several meV off.", "The magnetic order is undecided, since the lowest states are too close to rank with confidence. One of them has opposed spins and no net moment, and the values are for another. Spins are opposed in all of the Mn1–Mn2 pairs at 3.63 Å and in all of the Mn1–Mn3 pairs at 3.63 Å. The pairs that S bridges at over 140° are Mn–S–Mn at 5.13 Å (175 to 180°), all parallel.", "This is the lowest state found from 14 collinear starts. The list's distances and energies, per Mn, are from rougher runs with fewer k-points, on the structure relaxed from parallel spins. With the two compared states relaxed and with the full k-points, this state lies 11.1 meV per Mn below parallel spins. The list leaves out further states, from +7.7 up.", "It is a half-metal, with its gap in the minority spin."]}}